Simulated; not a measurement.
{"formula": "Sc3Hf2Si4", "space_group": "P4_12_12", "property": "surface energy and work function", "of": {"face": "(0 0 1)", "terminations": ["Sc, with Sc at 0.45 Å and Si at 0.81 Å beneath it as cut", "Sc, with Si at 0.36 Å beneath it as cut"]}, "method": {"name": "r²SCAN on a slab", "program": "dft", "known_error": "In our r²SCAN tests, work functions were 0.2 eV too low on average and up to 0.7 (37 faces of 16 crystals), and five elements' mean surface energies within 21% of measurement; compounds' are untested."}, "notes": ["The surface stress is rough: in our test on one face of a metal, it went from 0.8 to 1.9 N/m with the mesh and the thickness.", "The cut breaks 17.5 Sc–Si (2.72 to 3.10 Å), 11.7 Sc–Hf (3.07 to 3.42 Å), 9.7 Sc–Sc (3.31 to 3.60 Å), 7.8 Hf–Si (2.73 to 2.79 Å), 3.9 Hf–Hf (3.49 to 3.59 Å) and 3.9 Si–Si (2.49 Å) bonds per nm², for the two new faces together.", "The slab's two sides differ, so its energy and stress are their means, and any pair of numbers is in the order of the terminations.", "The slab is bare and stoichiometric. A learned potential (PET-OMat) chose its cut and starting positions, from which r²SCAN relaxed it, with its middle held. A reconstruction may have been missed, and no other thickness was tried.", "The values leave out spin–orbit coupling."], "structure": {"cell": {"a": 7.162, "c": 12.948}, "sites": [["Sc", "4a", 0.1776, 0.1776, 0], ["Sc", "8b", 0.0052, 0.6506, 0.7151], ["Hf", "8b", -0.0012, 0.8578, 0.1232], ["Si", "8b", 0.0529, 0.2988, 0.8129], ["Si", "8b", 0.1476, 0.7926, 0.927]], "relaxed_in": "r²SCAN", "starting_structure": "a calculated one from the Materials Project", "slab": {"atoms": 36, "thickness_A": 12.9, "surface_cell": {"a": 7.16, "b": 7.16, "gamma": 90.0}}}, "values": {"mean_surface_energy_J_per_m2": 1.67, "work_function_eV": [3.16, 4.14], "mean_tensile_surface_stress_averaged_over_directions_N_per_m": 1.6, "outer_atoms_move_out_from_slab_middle_A": [{"Sc": -0.05}, {"Sc": -0.26}]}, "ground_state": {"method": "r²SCAN", "program": "dft", "energy_above_hull_meV_per_atom": 26, "magnetic_order": "none"}, "notes_on_the_results": {"notes": ["Another cut of this face gives 1.67 J/m², as the mean of its two sides."]}, "run_times": {"this_property": ["The learned potential PET-OMat, first guess at the structure, which DFT may not use (36 atoms): 15 s on 4 vCPUs (Intel Xeon).", "The learned potential PET-OMat, screening and relaxations of candidate slabs, 4 runs: from 51 s (at most 112 atoms, 1 face) to 3.0 min (at most 112 atoms, 9 faces) on 16 vCPUs (AMD EPYC), summing to 7.4 min.", "r²SCAN relaxation in a fixed cell, 6 runs (cell with vacuum): from 90 s (36 atoms, 36 k-points, 5 steps) to 3.7 min (108 atoms, 12 k-points, 6 steps) on 16 vCPUs (AMD EPYC), summing to 14 min.", "r²SCAN single point, 10 runs: from 60 s (36 atoms, 384 k-points) to 3.6 min (108 atoms, 30 k-points, cell with vacuum) on 16 vCPUs (AMD EPYC), summing to 23 min.", "Together these used 12 vCPU-hours.", "These runs were for 6 cuts of its faces together."]}}